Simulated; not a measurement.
{"series": "Wurtzites with 8 In on cation sites, in a cell of 48 formula units, stress-free", "what_changes": "the host", "about": "These values are gathered from the members' own records, and the series may have further members that aren't given here. A pair of members is compared in the methods that have both. The methods disagree on it if two put it in opposite orders, each by more than any stated margin, and it's otherwise too close to tell if one is within that margin. Signs are counted likewise. A percentage is null where the mean size is within the margin. Agreement between methods doesn't show that they're right.", "quantities": [{"quantity": "the rock salt phase's energy over the wurtzite phase's, in meV per formula unit", "methods_and_checks": ["DFT, from structures that the learned potential PET-MAD proposed. Each semilocal functional has its own relaxations, and any other method is a single point on those of r²SCAN+rVV10. Rock salt's cations are always quasi-random. The nearest checks against measurements follow, for r²SCAN+rVV10. The dopant's share past which rock salt is lower than wurtzite, against where it first appears in films: 33% off on 4 values (mark 25%). This missed our marks. It's 49% against 35 to 40% in AlScN, 37% against 58% in ZnMgO, and 19% against 30% in AlCrN."], "members": [{"member": "AlN", "r²SCAN+rVV10": 469.4, "r²SCAN": 513.6, "PBEsol": 388.9, "LDA": 385.2, "HSE06": 478.1}, {"member": "GaN", "r²SCAN+rVV10": 821.4, "r²SCAN": 876.7, "PBEsol": 798.8, "LDA": 818.9, "HSE06": 897.5}, {"member": "Al0.75Sc0.25N", "r²SCAN+rVV10": 236.8, "r²SCAN": 284.8, "PBEsol": 176.1, "LDA": 159.9, "HSE06": 261.8}, {"member": "Al0.67Sc0.33N", "r²SCAN+rVV10": 165.1, "r²SCAN": 214.0, "PBEsol": 113.0, "LDA": 93.2, "HSE06": 195.0}, {"member": "Al0.83Sc0.17N", "r²SCAN+rVV10": 308.0, "r²SCAN": 354.8, "PBEsol": 240.3, "LDA": 228.1, "HSE06": 327.6}, {"member": "Ga0.75Sc0.25N", "r²SCAN+rVV10": 416.4, "r²SCAN": 473.9, "PBEsol": 405.0, "LDA": 400.6, "HSE06": 491.9}], "agreement": {"margin": 2.0, "all methods": {"on_each_member's_sign": {"agree": 6, "disagree": 0}, "on_each_pair's_order": {"agree": 14, "disagree": 1}}, "r²SCAN against r²SCAN+rVV10": {"on_each_member's_sign": {"agree": 6, "disagree": 0}, "on_each_pair's_order": {"agree": 15, "disagree": 0}, "mean_difference": 50.1, "mean_absolute_difference_as_percent_of_the_mean_size": 12.4, "mean_absolute_difference_in_changes_between_members_as_percent_of_their_mean_size": 2.3}, "PBEsol against r²SCAN+rVV10": {"on_each_member's_sign": {"agree": 6, "disagree": 0}, "on_each_pair's_order": {"agree": 14, "disagree": 1}, "mean_difference": -49.2, "mean_absolute_difference_as_percent_of_the_mean_size": 12.2, "mean_absolute_difference_in_changes_between_members_as_percent_of_their_mean_size": 12.0}, "LDA against r²SCAN+rVV10": {"on_each_member's_sign": {"agree": 6, "disagree": 0}, "on_each_pair's_order": {"agree": 14, "disagree": 1}, "mean_difference": -55.2, "mean_absolute_difference_as_percent_of_the_mean_size": 13.7, "mean_absolute_difference_in_changes_between_members_as_percent_of_their_mean_size": 14.8}, "HSE06 against r²SCAN+rVV10": {"on_each_member's_sign": {"agree": 6, "disagree": 0}, "on_each_pair's_order": {"agree": 14, "disagree": 1}, "mean_difference": 39.1, "mean_absolute_difference_as_percent_of_the_mean_size": 9.7, "mean_absolute_difference_in_changes_between_members_as_percent_of_their_mean_size": 12.5}}}, {"quantity": "the wurtzite phase's gap, in eV", "methods_and_checks": ["DFT, from structures that the learned potential PET-MAD proposed. Each semilocal functional has its own relaxations, and any other method is a single point on those of r²SCAN+rVV10. The gap counts a defect's level. The nearest checks against measurements follow. The HSE06 gap, against AlScN, AlBN, AlYN and ZnMgO films: 12% off on 13 values (mark 10%); the changes are 39% off; 7 of 8 go the right way. This missed our marks."], "members": [{"member": "AlN", "r²SCAN+rVV10": 3.42, "r²SCAN": 3.42, "PBEsol": 2.84, "LDA": 3.05, "HSE06": 4.2}, {"member": "GaN", "r²SCAN+rVV10": 1.78, "r²SCAN": 1.77, "PBEsol": 1.34, "LDA": 1.54, "HSE06": 2.63}, {"member": "Al0.75Sc0.25N", "r²SCAN+rVV10": 3.2, "r²SCAN": 3.22, "PBEsol": 2.7, "LDA": 2.88, "HSE06": 3.95}, {"member": "Al0.67Sc0.33N", "r²SCAN+rVV10": 3.16, "r²SCAN": 3.18, "PBEsol": 2.68, "LDA": 2.83, "HSE06": 3.89}, {"member": "Al0.83Sc0.17N", "r²SCAN+rVV10": 3.21, "r²SCAN": 3.22, "PBEsol": 2.7, "LDA": 2.88, "HSE06": 3.97}, {"member": "Ga0.75Sc0.25N", "r²SCAN+rVV10": 2.28, "r²SCAN": 2.29, "PBEsol": 1.88, "LDA": 2.06, "HSE06": 3.07}], "agreement": {"margin": 0.03, "all methods": {"on_each_member's_sign": {"agree": 6, "disagree": 0}, "on_each_pair's_order": {"agree": 12, "disagree": 0, "too_close_to_tell": 3}}, "r²SCAN against r²SCAN+rVV10": {"on_each_member's_sign": {"agree": 6, "disagree": 0}, "on_each_pair's_order": {"agree": 14, "disagree": 0, "too_close_to_tell": 1}, "mean_difference": 0.00833, "mean_absolute_difference_as_percent_of_the_mean_size": 0.4, "mean_absolute_difference_in_changes_between_members_as_percent_of_their_mean_size": 1.9}, "PBEsol against r²SCAN+rVV10": {"on_each_member's_sign": {"agree": 6, "disagree": 0}, "on_each_pair's_order": {"agree": 12, "disagree": 0, "too_close_to_tell": 3}, "mean_difference": -0.485, "mean_absolute_difference_as_percent_of_the_mean_size": 17.1, "mean_absolute_difference_in_changes_between_members_as_percent_of_their_mean_size": 10.2}, "LDA against r²SCAN+rVV10": {"on_each_member's_sign": {"agree": 6, "disagree": 0}, "on_each_pair's_order": {"agree": 14, "disagree": 0, "too_close_to_tell": 1}, "mean_difference": -0.302, "mean_absolute_difference_as_percent_of_the_mean_size": 10.6, "mean_absolute_difference_in_changes_between_members_as_percent_of_their_mean_size": 9.3}, "HSE06 against r²SCAN+rVV10": {"on_each_member's_sign": {"agree": 6, "disagree": 0}, "on_each_pair's_order": {"agree": 14, "disagree": 0, "too_close_to_tell": 1}, "mean_difference": 0.777, "mean_absolute_difference_as_percent_of_the_mean_size": 27.3, "mean_absolute_difference_in_changes_between_members_as_percent_of_their_mean_size": 6.7}}}, {"quantity": "the barrier to uniform reversal by the layered hexagonal structure, in meV per formula unit", "methods_and_checks": ["DFT, from structures that the learned potential PET-MAD proposed. Each semilocal functional has its own relaxations, and any other method is a single point on those of r²SCAN+rVV10. A barrier is its top over the starting state, so it leaves out the larger climb from any lower structure on the way. Barriers have no measured values. The nearest checks against measurements follow, for r²SCAN+rVV10. The steepest slope of a uniform reversal's energy against its polarisation, in stress-free cells, against alloy films' coercive fields: 4.0 times as large on 9 values (mark 50%). This missed our marks. In clamped AlScN it's 6 times. Films switch by nuclei and moving walls. That slope's relative changes, against those of coercive fields: the changes are 39% off; 12 of 14 go the right way. This met our marks."], "members": [{"member": "AlN", "r²SCAN+rVV10": 312.3, "r²SCAN": 321.8, "PBEsol": 279.3, "LDA": 283.1, "HSE06": 312.6}, {"member": "GaN", "r²SCAN+rVV10": 457.7, "r²SCAN": 462.9, "PBEsol": 439.3, "LDA": 457.4, "HSE06": 461.7}, {"member": "Al0.75Sc0.25N", "r²SCAN+rVV10": 174.9, "r²SCAN": 185.8, "PBEsol": 142.7, "LDA": 138.9, "HSE06": 177.7}, {"member": "Al0.67Sc0.33N", "r²SCAN+rVV10": 122.8, "r²SCAN": 133.8, "PBEsol": 95.5, "LDA": 89.4, "HSE06": 126.9}, {"member": "Al0.83Sc0.17N", "r²SCAN+rVV10": 217.0, "r²SCAN": 227.4, "PBEsol": 183.1, "LDA": 181.2, "HSE06": 218.4}, {"member": "Ga0.75Sc0.25N", "r²SCAN+rVV10": 242.9, "r²SCAN": 253.8, "PBEsol": 227.6, "LDA": 230.8, "HSE06": 255.4}], "agreement": {"margin": 2.0, "all methods": {"on_each_member's_sign": {"agree": 6, "disagree": 0}, "on_each_pair's_order": {"agree": 15, "disagree": 0}}, "r²SCAN against r²SCAN+rVV10": {"on_each_member's_sign": {"agree": 6, "disagree": 0}, "on_each_pair's_order": {"agree": 15, "disagree": 0}, "mean_difference": 9.65, "mean_absolute_difference_as_percent_of_the_mean_size": 3.8, "mean_absolute_difference_in_changes_between_members_as_percent_of_their_mean_size": 1.6}, "PBEsol against r²SCAN+rVV10": {"on_each_member's_sign": {"agree": 6, "disagree": 0}, "on_each_pair's_order": {"agree": 15, "disagree": 0}, "mean_difference": -26.7, "mean_absolute_difference_as_percent_of_the_mean_size": 10.5, "mean_absolute_difference_in_changes_between_members_as_percent_of_their_mean_size": 6.7}, "LDA against r²SCAN+rVV10": {"on_each_member's_sign": {"agree": 6, "disagree": 0}, "on_each_pair's_order": {"agree": 15, "disagree": 0}, "mean_difference": -24.5, "mean_absolute_difference_as_percent_of_the_mean_size": 9.6, "mean_absolute_difference_in_changes_between_members_as_percent_of_their_mean_size": 12.0}, "HSE06 against r²SCAN+rVV10": {"on_each_member's_sign": {"agree": 6, "disagree": 0}, "on_each_pair's_order": {"agree": 15, "disagree": 0}, "mean_difference": 4.18, "mean_absolute_difference_as_percent_of_the_mean_size": 1.6, "mean_absolute_difference_in_changes_between_members_as_percent_of_their_mean_size": 3.3}}}, {"quantity": "the barrier on the lowest free path found, in meV per formula unit", "methods_and_checks": ["DFT, from structures that the learned potential PET-MAD proposed. Each semilocal functional has its own relaxations, and any other method is a single point on those of r²SCAN+rVV10. A barrier is its top over the starting state, so it leaves out the larger climb from any lower structure on the way. On a free path the rows of atoms needn't reverse in step, so its barrier depends on the cell's size. The main method is r²SCAN+rVV10. The other methods have only the saddle that is highest in the main one. Barriers have no measured values. The nearest checks against measurements follow, for r²SCAN+rVV10. The steepest slope of a uniform reversal's energy against its polarisation, in stress-free cells, against alloy films' coercive fields: 4.0 times as large on 9 values (mark 50%). This missed our marks. In clamped AlScN it's 6 times. Films switch by nuclei and moving walls. That slope's relative changes, against those of coercive fields: the changes are 39% off; 12 of 14 go the right way. This met our marks."], "members": [{"member": "AlN", "r²SCAN+rVV10": 93.6, "r²SCAN": 89.9, "PBEsol": 90.7, "LDA": 95.0, "HSE06": 90.3}, {"member": "GaN", "r²SCAN+rVV10": 119.7, "r²SCAN": 113.5, "PBEsol": 112.1, "LDA": 119.9, "HSE06": 110.6}, {"member": "Al0.75Sc0.25N", "r²SCAN+rVV10": 76.7, "r²SCAN": 73.1, "PBEsol": 72.9, "LDA": 76.7, "HSE06": 72.3}, {"member": "Al0.67Sc0.33N", "r²SCAN+rVV10": 75.0, "r²SCAN": 73.3, "PBEsol": 71.6, "LDA": 72.2, "HSE06": 72.9}, {"member": "Al0.83Sc0.17N", "r²SCAN+rVV10": 83.7, "r²SCAN": 80.6, "PBEsol": 80.0, "LDA": 83.6, "HSE06": 79.6}, {"member": "Ga0.75Sc0.25N", "r²SCAN+rVV10": 91.7, "r²SCAN": 86.9, "PBEsol": 85.4, "LDA": 90.7, "HSE06": 84.7}], "agreement": {"margin": 2.0, "all methods": {"on_each_member's_sign": {"agree": 6, "disagree": 0}, "on_each_pair's_order": {"agree": 13, "disagree": 0, "too_close_to_tell": 2}}, "r²SCAN against r²SCAN+rVV10": {"on_each_member's_sign": {"agree": 6, "disagree": 0}, "on_each_pair's_order": {"agree": 13, "disagree": 0, "too_close_to_tell": 2}, "mean_difference": -3.85, "mean_absolute_difference_as_percent_of_the_mean_size": 4.3, "mean_absolute_difference_in_changes_between_members_as_percent_of_their_mean_size": 9.8}, "PBEsol against r²SCAN+rVV10": {"on_each_member's_sign": {"agree": 6, "disagree": 0}, "on_each_pair's_order": {"agree": 13, "disagree": 0, "too_close_to_tell": 2}, "mean_difference": -4.62, "mean_absolute_difference_as_percent_of_the_mean_size": 5.1, "mean_absolute_difference_in_changes_between_members_as_percent_of_their_mean_size": 11.4}, "LDA against r²SCAN+rVV10": {"on_each_member's_sign": {"agree": 6, "disagree": 0}, "on_each_pair's_order": {"agree": 13, "disagree": 0, "too_close_to_tell": 2}, "mean_difference": -0.383, "mean_absolute_difference_as_percent_of_the_mean_size": 1.0, "mean_absolute_difference_in_changes_between_members_as_percent_of_their_mean_size": 8.8}, "HSE06 against r²SCAN+rVV10": {"on_each_member's_sign": {"agree": 6, "disagree": 0}, "on_each_pair's_order": {"agree": 13, "disagree": 0, "too_close_to_tell": 2}, "mean_difference": -5.0, "mean_absolute_difference_as_percent_of_the_mean_size": 5.6, "mean_absolute_difference_in_changes_between_members_as_percent_of_their_mean_size": 16.4}}}, {"quantity": "the polarisation that reverses by the layered hexagonal structure, in μC/cm²", "methods_and_checks": ["DFT, from structures that the learned potential PET-MAD proposed. Each semilocal functional has its own relaxations, and any other method is a single point on those of r²SCAN+rVV10. The nearest checks against measurements follow, for r²SCAN+rVV10. The polarisation, against the remanent one of AlScN, AlBN, AlYN, AlGdN, GaScN and ZnMgO films: 7% off on 15 values (mark 10%); the changes are 37% off; 6 of 6 go the right way. This met our marks."], "members": [{"member": "AlN", "r²SCAN+rVV10": 130.4, "r²SCAN": 130.1, "PBEsol": 129.9, "LDA": 132.1}, {"member": "GaN", "r²SCAN+rVV10": 128.8, "r²SCAN": 128.1, "PBEsol": 128.6, "LDA": 131.3}, {"member": "Al0.75Sc0.25N", "r²SCAN+rVV10": 115.9, "r²SCAN": 116.0, "PBEsol": 115.7, "LDA": 117.3}, {"member": "Al0.67Sc0.33N", "r²SCAN+rVV10": 109.0, "r²SCAN": 109.5, "PBEsol": 108.8, "LDA": 109.6}, {"member": "Al0.83Sc0.17N", "r²SCAN+rVV10": 120.8, "r²SCAN": 120.6, "PBEsol": 120.4, "LDA": 122.3}, {"member": "Ga0.75Sc0.25N", "r²SCAN+rVV10": 117.4, "r²SCAN": 117.1, "PBEsol": 117.7, "LDA": 119.9}], "agreement": {"margin": 0.3, "all methods": {"on_each_member's_sign": {"agree": 6, "disagree": 0}, "on_each_pair's_order": {"agree": 15, "disagree": 0}}, "r²SCAN against r²SCAN+rVV10": {"on_each_member's_sign": {"agree": 6, "disagree": 0}, "on_each_pair's_order": {"agree": 15, "disagree": 0}, "mean_difference": -0.15, "mean_absolute_difference_as_percent_of_the_mean_size": 0.3, "mean_absolute_difference_in_changes_between_members_as_percent_of_their_mean_size": 4.9}, "PBEsol against r²SCAN+rVV10": {"on_each_member's_sign": {"agree": 6, "disagree": 0}, "on_each_pair's_order": {"agree": 15, "disagree": 0}, "mean_difference": -0.2, "mean_absolute_difference_as_percent_of_the_mean_size": 0.2, "mean_absolute_difference_in_changes_between_members_as_percent_of_their_mean_size": 3.1}, "LDA against r²SCAN+rVV10": {"on_each_member's_sign": {"agree": 6, "disagree": 0}, "on_each_pair's_order": {"agree": 15, "disagree": 0}, "mean_difference": 1.7, "mean_absolute_difference_as_percent_of_the_mean_size": 1.4, "mean_absolute_difference_in_changes_between_members_as_percent_of_their_mean_size": 8.7}}}]}